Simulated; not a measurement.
{"formula": "Sc2CoRu", "space_group": "Fm-3m", "property": "orbital make-up of the electronic states", "method": {"name": "r²SCAN, with Löwdin's projections of the states", "program": "our DFT code", "known_error": "In our tests on 61 crystals, our DFT code and VASP agreed within 0.05 eV on a centre and 1 point on a share nine times in ten, but another choice of orbitals often changes a share by 10 to 60% of itself, and typically moves a centre by 0.1 eV, or by 0.3 for an early metal's d and 0.7 for a metal's p."}, "notes": ["Our DFT code projects the states on free atoms' orbitals, made orthogonal by Löwdin's method, and our own script averages over energy, so counts and shares are approximate.", "A shell's centre is the mean energy of the middle 80% of its filled states, over all its element's atoms, and its marks are the means around their 10% and 90% points. Its count includes its share of the bonds, so a formally empty shell has one too.", "Energies are from the Fermi level, and states are counted down to −12 eV, or −17 for Sc 3d. A shell may have gaps between its marks, so its centre is a mean and needn't be a level. Weight in a distant band can pull a mark far out, and the centre too.", "Densities of states are of both spins, and are converged to about 5%, except beside narrow peaks and in dips. Those at the Fermi level are averaged over about 0.1 eV, so beside a steep edge they take in its tail.", "The rest of the states lies in shells that aren't named, such as most elements' outer s, or in no orbital, as between the atoms. Most metals' empty p shells aren't projected on, so their neighbours' counts and shares take in part of that weight.", "The d shell of Sc is wide enough to take in part of the neighbours' states, so its weight in the filled states and at the Fermi level can be too high.", "The remaining notes are on the crystal's structure and ground state.", "r²SCAN puts the magnetic metals Cr, Fe and Co too low in energy beside many of their compounds, so one that has been made can seem unstable, most of all where that element is among its competing phases.", "r²SCAN can give a metal moments that are too large, or that the real one lacks, and can choose the wrong order."], "values": {"filled_shells": {"Sc 3d": {"electrons_per_atom": 1.9, "centre_eV": -1.83, "lower_mark_eV": -3.3, "upper_mark_eV": -0.3}, "Co 3d": {"electrons_per_atom": 7.9, "centre_eV": -1.69, "lower_mark_eV": -3.0, "upper_mark_eV": -0.8}, "Ru 4d": {"electrons_per_atom": 7.6, "centre_eV": -1.91, "lower_mark_eV": -3.1, "upper_mark_eV": -0.9}}, "states_at_the_fermi_level_per_eV_per_atom": 0.7, "mean_states_per_eV_per_atom_in_ranges_from_the_fermi_level": {"−1.5 to 0 eV": 1.34, "−0.3 to 0 eV": 0.71, "0 to 0.3 eV": 0.49, "0 to 1.5 eV": 0.5}, "shares_at_the_fermi_level_percent": {"Sc 3d": 39, "Co 3d": 22, "Ru 4d": 11, "the rest": 29}, "states_at_the_fermi_level_per_eV_per_atom_of_its_element": {"Sc 3d": 0.54, "Co 3d": 0.61, "Ru 4d": 0.3}}, "structure": {"cell": {"a": 6.348}, "sites": [["Sc", "8c", 0.25, 0.25, 0.25], ["Co", "4a", 0, 0, 0], ["Ru", "4b", 0.5, 0.5, 0.5]], "relaxed_in": "r²SCAN", "starting_structure": "a calculated one from the Open Quantum Materials Database"}, "ground_state": {"method": "r²SCAN", "program": "our DFT code", "energy_above_hull_meV_per_atom": 24, "magnetic_order": "antiferromagnetic"}, "notes_on_the_results": {"notes": ["Within 1.5 eV of the Fermi level the density of states, per eV and atom and averaged over about 0.1 eV, is highest (2.73) at the lower end of that range. Within 1.5 eV of the Fermi level it is lowest (0.25) at +0.45 eV."]}, "run_times": {"this_property": ["Our DFT code, r²SCAN single point with density of states, 2 runs (8 atoms, 9×9×9 k-mesh, 17×17×17 k-mesh for the density of states, spin-polarised): 44 to 45 s each on 16 vCPUs (AMD EPYC)."]}}